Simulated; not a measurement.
{"formula": "AgTiO(PO4)", "space_group": "C2/c", "property": "band gap", "method": {"name": "HSE06, without phonons or spin–orbit coupling, but for the values that name the coupling", "program": "dft", "known_error": "In our tests on 25 oxides of early transition metals to which it gave 2 to 4 eV, HSE06 missed the measured gap, mostly an edge of absorption, by 0.4 eV on average, and was usually too wide."}, "notes": ["HSE06's band edges were sought on its k-mesh, at points where the ground state's bands lie at or near their edges, and where its own levels pointed to a narrower gap. So a place that symmetry doesn't fix is usually taken from those bands, and is only rough.", "Coordinates of k are in the reciprocal axes of the conventional cell."], "structure": {"cell": {"a": 6.736, "b": 8.623, "c": 7.138, "beta": 115.73}, "sites": [["Ag", "4e", 0, 0.3269, 0.25], ["Ti", "4a", 0, 0, 0], ["P", "4e", 0, 0.6813, 0.25], ["O", "4e", 0, 0.0626, 0.25], ["O", "8f", 0.0853, 0.2158, 0.6233], ["O", "8f", 0.1859, 0.4256, 0.8972]], "relaxed_in": "r²SCAN", "starting_structure": "a calculated one from the Alexandria database"}, "values": {"band_gap_eV": 3.07, "gap_type": "indirect", "valence_top_at": "Γ", "conduction_bottom_at": "zone-boundary point k = (0.5, 0.5, 0)", "least_direct_gap_eV": 3.12, "least_direct_gap_at": "near k = (0.14, 0, 0.01)", "band_gap_with_spin_orbit_eV": 3.01}, "ground_state": {"method": "r²SCAN", "program": "dft", "energy_above_hull_meV_per_atom": 27, "band_gap_eV": 1.83, "magnetic_order": "none"}, "notes_on_the_results": {"notes": ["The gap with spin–orbit coupling is HSE06's, less the 0.06 eV that the coupling takes from the gap in r²SCAN on this structure.", "The remaining notes are on the crystal's structure and ground state.", "Another structure of this formula, one from the Materials Project in space group Pna2_1, lies 10 meV per atom below the crystal."]}, "run_times": {"this_property": ["HSE06 single point with band energies (16 atoms, 48 k-points, bands at 4 k-points): 18 s on 16 vCPUs (AMD EPYC).", "r²SCAN+SOC single point with band energies (16 atoms, 48 k-points, with a search for the band edges over many further k-points): 12 s on 16 vCPUs (AMD EPYC).", "Together these used 8.0 vCPU-minutes.", "Of these, the runs added for a study of the band edges with spin–orbit coupling (methods run: r²SCAN+SOC) used 3.2 vCPU-minutes.", "A calculation may also rest on runs that weren't added for it."]}}